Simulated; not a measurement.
{"formula": "Pt4Cu3Al2", "space_group": "P-3m1", "property": "Bader charges", "method": {"name": "r²SCAN, with Bader's analysis of the density", "program": "our DFT code", "known_error": "In our tests on over 100 crystals, our DFT code's and VASP's mean charges of an element differed by 0.01 e in the median, and by about 0.3 e at most, in perchlorates, where our DFT code's match a calculation with all the electrons."}, "notes": ["Sites are numbered by element in the order of the structure's list, and are given only where an element's atoms differ by 0.05 e or more.", "A Bader charge is not an oxidation state: in a salt it's usually smaller, and in an alloy it also counts how the atoms share the space.", "Our own script averages the atoms' charges, and gives any maximum of the density on a bond between two like atoms of a non-metal or metalloid to those atoms.", "Electrons between the atoms, as in an electride, count as an atom's unless the density has a maximum there.", "The values leave out spin–orbit coupling."], "values": {"mean_charges_e": {"Pt": -1.24, "Cu": 0.21, "Al": 2.17}, "charges_of_unlike_sites_e": {"Cu1": 0.36, "Cu2": 0.14}, "mean_basin_volumes_Å3": {"Pt": 20.0, "Cu": 10.8, "Al": 4.8}}, "structure": {"cell": {"a": 4.206, "c": 7.961}, "sites": [["Pt", "2c", 0, 0, 0.3245], ["Pt", "2d", "1/3", "2/3", 0.112], ["Cu", "1a", 0, 0, 0], ["Cu", "2d", "1/3", "2/3", 0.4641], ["Al", "2d", "1/3", "2/3", 0.7805]], "relaxed_in": "r²SCAN", "starting_structure": "a calculated one from the Alexandria database"}, "ground_state": {"method": "r²SCAN", "program": "our DFT code", "energy_above_hull_meV_per_atom": 54, "magnetic_order": "none"}, "notes_on_the_results": {"notes": ["The remaining notes are on the crystal's structure and ground state.", "The crystal's relaxation began in space group C2/m with 9 atoms in the primitive cell, and ended within 0.03 Å of the higher symmetry of space group P-3m1."]}, "run_times": {"this_property": ["Our DFT code, r²SCAN single point with Bader charges (9 atoms, 784 k-points): 25 s on 16 vCPUs (AMD EPYC)."]}}